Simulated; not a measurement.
{"formula": "BiMo2O7(O3)", "space_group": "P2_1/m", "property": "phonon spectrum", "method": {"name": "harmonic phonons by finite displacements in r²SCAN+rVV10", "program": "Our DFT code for the forces and phonopy 4.13 for the dynamical matrices, with our own scripts for the force constants, their interpolation and the sums", "known_error": "In our tests of r²SCAN, 11 of 136 crystals with a measured structure had an imaginary mode, and in 7 crystals whose lowest mode was at 20i to 73i cm⁻¹, VASP's lay within 9 cm⁻¹ of it. Those tests had phonopy's usual interpolation, and not this one, which hasn't been tested against measurement. It's least sure for the softest sound waves, which it can make too stiff or too soft, above all in layers, chains or molecules."}, "notes": ["The force constants are from frozen waves at 8 distinct wavevectors, on a superlattice that is at least 11 Å across.", "The LO–TO splitting is from Born charges and ε∞ found by perturbation theory in our DFT code with PBEsol+U, on the crystal as relaxed in PBEsol+U, with a U of 4.38 eV on Mo, so the longitudinal modes and the highest frequency are less sure than the rest.", "The zone's boundary is listed only where a wave doubles the cell.", "A negative frequency is an imaginary one.", "Wavevectors q are in the reciprocal axes of the conventional cell.", "The vibrations are calculated without spin–orbit coupling, which can shift them with such heavy atoms.", "The remaining notes are on the crystal's structure and ground state.", "r²SCAN+rVV10 can choose the wrong magnetic order, or give one to a crystal that really has none."], "caution": "Some of these results are doubtful; see the notes after them.", "values": {"has_imaginary_modes": true, "most_imaginary_frequency_cm-1": -46, "most_imaginary_at": "q = (0, 0, 1/2)", "highest_frequency_cm-1": 1083, "optical_frequencies_at_gamma_cm-1": [-45, 21, 39, 55, 61, 64, 65, 68, 70, 71, 84, 90, 112, 118, 136, 144, 144, 151, 157, 158, 160, 170, 174, 178, 196, 199, 208, 216, 223, 223, 229, 229, 232, 240, 245, 257, 275, 291, 297, 327, 332, 339, 343, 345, 351, 361, 366, 366, 371, 436, 462, 463, 514, 519, 534, 542, 670, 704, 704, 715, 715, 745, 793, 871, 876, 878, 883, 903, 917, 952, 960, 970, 970, 1083, 1083], "frequencies_at_zone_boundary_cm-1": {"q = (0, 0, 1/2)": [-46, 23, 36, 42, 49, 56, 56, 58, 61, 61, 74, 88, 89, 90, 103, 113, 127, 128, 138, 142, 149, 152, 154, 174, 174, 177, 181, 197, 199, 209, 217, 221, 229, 229, 231, 240, 241, 249, 251, 280, 287, 287, 294, 334, 335, 337, 346, 347, 358, 359, 362, 372, 455, 471, 479, 506, 520, 545, 581, 652, 706, 706, 715, 729, 736, 780, 863, 871, 876, 887, 905, 910, 952, 971, 975, 1002, 1083, 1083], "q = (1/2, 0, 1/2)": [-42, 30, 36, 36, 59, 61, 72, 74, 79, 86, 90, 95, 103, 103, 106, 115, 133, 141, 142, 148, 154, 155, 162, 167, 167, 186, 186, 198, 203, 209, 213, 213, 217, 228, 233, 242, 242, 245, 253, 277, 281, 286, 304, 326, 332, 332, 335, 346, 347, 361, 367, 372, 449, 464, 472, 508, 519, 541, 544, 653, 705, 708, 715, 715, 729, 745, 883, 887, 905, 914, 916, 919, 953, 962, 970, 987, 1083, 1083], "q = (0, 1/2, 1/2)": [-32, -32, 45, 45, 53, 53, 58, 58, 59, 59, 87, 87, 91, 91, 109, 109, 120, 120, 142, 142, 148, 148, 160, 160, 179, 179, 185, 185, 211, 211, 213, 213, 230, 230, 242, 242, 243, 243, 257, 257, 285, 285, 319, 319, 338, 338, 346, 346, 360, 360, 366, 366, 458, 458, 513, 513, 552, 552, 583, 583, 710, 710, 716, 716, 769, 769, 866, 866, 883, 883, 908, 908, 957, 957, 992, 992, 1083, 1083], "q = (0, 1/2, 0)": [-28, -28, 26, 26, 38, 38, 60, 60, 66, 66, 70, 70, 88, 88, 102, 102, 130, 130, 140, 140, 150, 150, 160, 160, 170, 170, 184, 184, 209, 209, 219, 219, 230, 230, 237, 237, 248, 248, 282, 282, 286, 286, 333, 333, 346, 346, 348, 348, 363, 363, 368, 368, 445, 445, 496, 496, 536, 536, 674, 674, 703, 703, 715, 715, 793, 793, 873, 873, 881, 881, 915, 915, 962, 962, 970, 970, 1083, 1083], "q = (1/2, 0, 0)": [-15, -15, 49, 50, 56, 57, 69, 72, 74, 79, 92, 94, 98, 100, 106, 107, 115, 127, 127, 153, 154, 159, 160, 174, 178, 178, 184, 191, 202, 216, 218, 218, 219, 232, 235, 237, 247, 251, 259, 277, 285, 299, 309, 326, 332, 337, 337, 342, 345, 356, 371, 371, 441, 467, 468, 510, 520, 545, 554, 649, 701, 710, 715, 718, 722, 760, 878, 885, 904, 918, 939, 948, 949, 955, 965, 972, 1083, 1083], "q = (1/2, 1/2, 1/2)": [-7, -7, 48, 48, 57, 57, 76, 76, 84, 84, 97, 97, 101, 101, 105, 105, 135, 135, 145, 145, 157, 157, 161, 161, 180, 180, 185, 185, 210, 210, 216, 216, 227, 227, 237, 237, 246, 246, 254, 254, 286, 286, 322, 322, 334, 334, 340, 340, 352, 352, 368, 368, 453, 453, 504, 504, 536, 536, 599, 599, 702, 702, 715, 715, 741, 741, 886, 886, 909, 909, 917, 917, 956, 956, 979, 979, 1083, 1083], "q = (1/2, 1/2, 0)": [16, 16, 51, 51, 58, 58, 72, 72, 83, 83, 94, 94, 100, 100, 108, 108, 112, 112, 131, 131, 160, 160, 166, 166, 176, 176, 186, 186, 209, 209, 214, 214, 228, 228, 243, 243, 250, 250, 264, 264, 289, 289, 324, 324, 332, 332, 342, 342, 348, 348, 370, 370, 450, 450, 503, 503, 545, 545, 586, 586, 702, 702, 716, 716, 749, 749, 881, 881, 910, 910, 943, 943, 953, 953, 968, 968, 1083, 1083]}, "dispersion_cm-1": {"(ζ, 0, 0)": {"ζ = 0": [-45, 0, 0, 0, 21, 39, 55, 61, 64, 67, 68, 70, 71, 84, 97, 118, 126, 136, 144, 151, 157, 158, 160, 165, 170, 173, 181, 197, 199, 208, 216, 223, 223, 229, 232, 236, 240, 248, 257, 275, 293, 297, 327, 332, 339, 343, 345, 352, 361, 366, 366, 371, 436, 462, 463, 514, 519, 542, 558, 670, 704, 704, 715, 716, 745, 793, 871, 878, 883, 903, 917, 950, 952, 969, 970, 970, 1083, 1083], "ζ = 1/4*": [-39, 16, 31, 42, 43, 58, 61, 63, 68, 74, 77, 83, 86, 91, 105, 116, 123, 125, 138, 151, 156, 156, 162, 168, 173, 180, 186, 191, 201, 209, 217, 221, 223, 230, 232, 239, 242, 247, 260, 285, 289, 291, 316, 333, 335, 340, 342, 346, 353, 362, 369, 370, 439, 461, 470, 511, 520, 542, 557, 657, 706, 708, 714, 716, 749, 754, 876, 881, 904, 912, 917, 951, 952, 960, 968, 973, 1083, 1083], "ζ = 1/2": [-15, -15, 49, 50, 56, 57, 69, 72, 74, 79, 92, 94, 98, 100, 106, 107, 115, 127, 127, 153, 154, 159, 160, 174, 178, 178, 184, 191, 202, 216, 218, 218, 219, 232, 235, 237, 247, 251, 259, 277, 285, 299, 309, 326, 332, 337, 337, 342, 345, 356, 371, 371, 441, 467, 468, 510, 520, 545, 554, 649, 701, 710, 715, 718, 722, 760, 878, 885, 904, 918, 939, 948, 949, 955, 965, 972, 1083, 1083]}, "(0, ζ, 0)": {"ζ = 0": [-45, 0, 0, 0, 25, 39, 55, 61, 64, 65, 68, 70, 84, 90, 96, 112, 118, 136, 144, 144, 151, 157, 158, 160, 170, 173, 178, 196, 199, 210, 216, 223, 229, 229, 232, 240, 245, 257, 272, 275, 291, 297, 327, 332, 342, 345, 347, 351, 361, 366, 366, 371, 445, 462, 463, 514, 534, 542, 670, 675, 704, 704, 715, 715, 790, 793, 873, 876, 878, 883, 910, 917, 960, 961, 970, 970, 1083, 1083], "ζ = 1/4*": [-41, 7, 12, 21, 36, 43, 54, 60, 61, 65, 68, 71, 85, 90, 97, 110, 120, 137, 142, 146, 150, 153, 157, 158, 171, 175, 175, 191, 203, 211, 216, 222, 229, 231, 232, 239, 246, 254, 276, 278, 288, 295, 327, 338, 339, 346, 348, 350, 362, 365, 367, 370, 442, 456, 476, 511, 533, 540, 672, 675, 703, 704, 715, 715, 791, 794, 873, 875, 879, 882, 912, 916, 961, 961, 970, 970, 1083, 1083], "ζ = 1/2": [-28, -28, 26, 26, 38, 38, 60, 60, 66, 66, 70, 70, 88, 88, 102, 102, 130, 130, 140, 140, 150, 150, 160, 160, 170, 170, 184, 184, 209, 209, 219, 219, 230, 230, 237, 237, 248, 248, 282, 282, 286, 286, 333, 333, 346, 346, 348, 348, 363, 363, 368, 368, 445, 445, 496, 496, 536, 536, 674, 674, 703, 703, 715, 715, 793, 793, 873, 873, 881, 881, 915, 915, 962, 962, 970, 970, 1083, 1083]}, "(0, 0, ζ)": {"ζ = 0": [-45, 0, 0, 0, 21, 39, 55, 61, 64, 67, 67, 70, 71, 84, 90, 118, 133, 136, 144, 151, 157, 158, 160, 170, 171, 173, 178, 196, 199, 208, 216, 223, 223, 229, 231, 232, 240, 249, 257, 275, 296, 297, 327, 332, 339, 343, 345, 351, 361, 366, 366, 371, 436, 463, 465, 514, 519, 542, 599, 670, 704, 704, 715, 716, 745, 796, 871, 878, 882, 883, 903, 917, 952, 970, 970, 995, 1083, 1083], "ζ = 1/4*": [-47, 21, 21, 39, 40, 51, 57, 59, 62, 65, 67, 77, 78, 87, 96, 119, 126, 128, 140, 149, 157, 159, 163, 168, 172, 173, 183, 196, 198, 211, 218, 221, 223, 230, 230, 236, 241, 250, 252, 281, 290, 295, 302, 334, 337, 340, 346, 350, 360, 362, 363, 370, 447, 464, 476, 509, 520, 543, 591, 659, 705, 706, 715, 719, 764, 765, 867, 875, 878, 886, 904, 913, 952, 970, 974, 999, 1083, 1083], "ζ = 7/24*": [-47, 22, 25, 40, 43, 53, 57, 61, 63, 64, 66, 80, 81, 88, 98, 117, 126, 127, 139, 148, 156, 157, 161, 170, 172, 174, 183, 196, 199, 212, 217, 221, 224, 230, 230, 236, 243, 250, 251, 283, 288, 295, 297, 334, 336, 338, 346, 350, 360, 362, 363, 370, 449, 466, 477, 508, 520, 544, 589, 657, 705, 706, 715, 721, 758, 768, 866, 874, 878, 886, 905, 912, 952, 970, 974, 1000, 1083, 1083], "ζ = 1/2": [-46, 23, 36, 42, 49, 56, 56, 58, 61, 61, 74, 88, 89, 90, 103, 113, 127, 128, 138, 142, 149, 152, 154, 174, 174, 177, 181, 197, 199, 209, 217, 221, 229, 229, 231, 240, 241, 249, 251, 280, 287, 287, 294, 334, 335, 337, 346, 347, 358, 359, 362, 372, 455, 471, 479, 506, 520, 545, 581, 652, 706, 706, 715, 729, 736, 780, 863, 871, 876, 887, 905, 910, 952, 971, 975, 1002, 1083, 1083]}}, "density_of_states": {"bin_width_cm-1": 100, "percent_of_modes": [16, 18, 18, 13, 4, 5, 2, 7, 4, 9, 3], "percent_imaginary": 1.6}, "mean_frequency_cm-1": null, "zero_point_energy_meV_per_atom": null, "vibrational_entropy_J_per_K_mol_atoms": null, "isochoric_heat_capacity_J_per_K_mol_atoms": null}, "structure": {"cell": {"a": 5.701, "b": 11.502, "c": 6.155, "beta": 115.14}, "sites": [["Bi", "2e", 0.2461, 0.25, 0.1433], ["Mo", "4f", 0.4087, 0.596, 0.2952], ["O", "2e", 0.5148, 0.25, 0.5536], ["O", "2e", 0.9468, 0.25, 0.4288], ["O", "4f", 0.0144, 0.154, 0.3453], ["O", "4f", 0.079, 0.6168, 0.1369], ["O", "4f", 0.4479, 0.0662, 0.3382], ["O", "4f", 0.4498, 0.1243, 0.8942]], "relaxed_in": "r²SCAN+rVV10", "starting_structure": "a calculated one from the Alexandria database"}, "ground_state": {"method": "r²SCAN+rVV10", "program": "our DFT code", "energy_above_hull_meV_per_atom": 133, "magnetic_order": "ferromagnetic", "kind_of_order_is_decided_in_this_method": false}, "notes_on_the_results": {"notes": ["For the interpolation, each force constant, apart from the dipoles' part, which is summed by Ewald's method, is shared among its pair's periodic images, with weights that fall as the seventh power of their distance, and the shares are then adjusted to meet Born and Huang's conditions of rotational invariance and zero stress. That leaves the modes at the superlattice's own wavevectors as they were calculated.", "There are imaginary modes at 7 of the 8 wavevectors that were calculated. The lowest calculated mode is 46i cm⁻¹ at q = (0, 0, 1/2). It has 94% of its kinetic energy on O. O moves furthest. So the crystal would distort at 0 K, unless zero-point motion prevents it. Heat can make such a structure stable, which harmonic phonons can't show.", "The optical frequencies at Γ are without the shift of the longitudinal modes, which takes none above the highest.", "The sums over the modes don't count as values, since they need every mode to be real. With every imaginary mode, which is 1.6% of all, taken as a real one of the same size, the sums over the zone give a mean frequency of 382 cm⁻¹, a zero-point energy of 71.0 meV per atom, and at 298 K an entropy of 23.7 and a heat capacity of 18.4 J/(K·mol of atoms). The lowest gap in the spectrum runs from 372 to 436 cm⁻¹.", "The forces are those of its calculated ferromagnetic order at 0 K.", "The dispersion's lines are in the reciprocal axes of the conventional cell, and run from Γ up to the wave that doubles the primitive cell. A point with * is interpolated, which is least sure for the lowest branches, and can make a real mode imaginary, or an imaginary one real. At ζ = 0 the longitudinal modes have their shift for that direction. A mode with * that lies below the lowest calculated one may be the interpolation's own error.", "The remaining notes are on the crystal's structure and ground state.", "The magnetic order is undecided, since the lowest states are too close to rank with confidence.", "Where a spin is spread over several atoms, as here, the gap in r²SCAN+rVV10 was typically about half of HSE06's in our tests."]}, "run_times": {"this_property": ["Our DFT code, r²SCAN+rVV10 single point, 186 runs (spin-polarised): from 24 s (26 atoms, 64 k-points) to 2.1 min (52 atoms, 32 k-points) on 16 vCPUs (AMD EPYC), summing to 3.3 h.", "Our DFT code, PBEsol+U single point (26 atoms, 24 k-points, spin-polarised): 28 s on 4 vCPUs (AMD EPYC).", "Our DFT code, PBEsol+U single point (26 atoms, 128 k-points, spin-polarised): 24 s on 16 vCPUs (AMD EPYC).", "Our DFT code, PBEsol+U relaxation, 2 runs (26 atoms, spin-polarised): 26 s (126 k-points, 2 steps) and 42 s (60 k-points, 11 steps) on 16 vCPUs (AMD EPYC).", "Our DFT code, PBEsol+U single point with band energies, 4 runs (26 atoms, 126 k-points, spin-polarised): from 21 s (bands at 10 k-points) to 52 s (bands at 134 k-points) on 16 vCPUs (AMD EPYC), summing to 2.1 min.", "Our DFT code, PBEsol+U DFPT permittivity and Born charges with their ground state (26 atoms, 48 k-points, further k-points of its own for the field's response, spin-polarised): 1.7 min on 16 vCPUs (AMD EPYC).", "phonopy, phonon spectrum and thermal properties from given force constants (26 atoms): 19 s on 4 vCPUs (Intel Xeon).", "phonopy, phonon spectrum and thermal properties from given force constants (26 atoms): 60 s on 1 vCPU (Intel Xeon).", "phonopy, phonon density of states from given force constants (26 atoms): 14 s on 1 vCPU (Intel Xeon).", "phonopy, phonon dispersion from given force constants (26 atoms): 1 s on 1 vCPU (Intel Xeon).", "Together these used 54 vCPU-hours."]}}